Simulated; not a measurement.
{"material": "amorphous Ta₂O₅ on InGaP₂", "family": "amorphous insulators on silicon, germanium and other cubic channels", "design": {"channel": "InGaP2", "host": "Ta", "guest": null, "share": 0.5, "nitrogen": 0}, "what": "one periodic stack of amorphous Ta₂O₅ and InGaP₂(001), with two interfaces", "formula": "Ga24In24Ta36O102P40", "method": "A stack is periodic, with two abrupt interfaces on InGaP₂(001), and has no native oxide, interlayer, hydrogen or fixed charge. Both of the channel's faces end in Ga and In. The insulator has just enough extra anions to take the electrons of the faces' cut bonds. The channel is an unstrained, ordered cell of eight atoms, and not a random alloy. The insulator was melted and quenched between the faces by the learned potential PET-MAD, with every mass set to 25 u, under restraints that keep the channel whole, its back bonds free of anions, the anions apart and the film unpolarised. Then r²SCAN relaxed it for up to about eight steps at one k-point, with the channel's inner planes held, and lined up the two sides by the potentials at their atoms. The insulator's edges are medians over 6 cells of the glass alone, which PET-MAD quenched and r²SCAN relaxed. They are from PBE0 with 1/ε∞ of exact exchange, in one snapshot of PET-MAD's zero-point and 300 K vibrations. The channel's edges are HSE06's at r²SCAN's lattice, with the valence edge raised as spin–orbit coupling raises r²SCAN's. The code is our DFT code, but for the channel's lattice and spin–orbit shift and the glass's ε∞, which are VASP's.", "check_against_measurements": {"summary": "This method failed its check, against internal photoemission from one group on 12 channels and photoemission from seven groups on silicon. Between channels, a change in the insulator's conduction edge over the channel's valence edge was 0.68 eV off (root mean square), where 0.5 was allowed and predicting no change gives 0.70. A change of insulator was 0.69 eV off for electrons, against 0.64, and 0.87 for holes, against 0.92. Without silica, both were about twice as far off as predicting no change. Against internal photoemission, the conduction edges of insulators other than silica lay 0.5 eV too low on silicon, on average, and 0.5 eV too high on germanium. Barriers for holes were 0.7 eV too high on average, and Al₂O₃'s and HfO₂'s on silicon 0.9 to 2.3 eV too high. Nine of the alloy channels weren't compared, SiGe among them. The channel's gap, which the barrier for electrons subtracts, is unchecked, as are the density, the permittivity and the bonds.", "properties": {}}, "caveats": ["The potential feels no long-range field, and it sets where the ions near the interface end up, and so the interface's dipole. Melting eight pairs again in r²SCAN moved their mean barriers by up to 0.7 eV, and the standard errors leave that out.", "A stack has a gap if r²SCAN gives it over 0.3 eV at its one k-point. The others are averaged in, and the mean is unsound if they are the majority.", "By our own rule, a cell is partly crystallised if its cations' strongest Bragg peak is over half a perfect crystal's. Glassy ones have 0.15 to 0.4 of it, and some lie between.", "The hybrid's gaps of these glasses can miss those of real films by about 2 eV either way. Silica's is 9.9 eV against a measured 8.9 (Afanas'ev and Stesmans, 2000)."], "this_stack": {"electron_barrier_ev": 0.817, "hole_barrier_ev": 3.121, "r2scan_gap_at_one_k_point_ev": 1.838}, "mean_of_all_stacks": {"electron_barrier_ev": 1.179, "hole_barrier_ev": 2.759, "percent_with_a_gap": 100.0}, "partly_crystallised": false, "strongest_bragg_peak_of_the_cations": 0.332, "mean_atom_of_the_channel_faces": {"bonds_to_insulator_anions": 2.438, "bonds_to_insulator_cations": 0.125, "bonds_along_the_face": 0.0, "share_with_under_four_bonds": 0.0}, "largest_force_left_ev_angstrom": 0.053, "quench_ps": 14.1, "structure_from_learned_potential": {"lattice_angstrom": [[11.355, 0.0, 0.0], [0.0, 11.355, 0.0], [0.0, 0.0, 32.282]], "sites_fractional": [["Ga", 0.9969, 0.0098, 0.437], ["In", 0.2681, 0.2398, 0.4399], ["Ga", 0.9866, 0.4493, 0.4522], ["In", 0.2426, 0.7546, 0.445], ["Ga", 0.487, 0.9727, 0.4306], ["In", 0.7407, 0.2822, 0.4468], ["Ga", 0.4675, 0.4846, 0.4316], ["In", 0.718, 0.6931, 0.4397], ["P", 0.1108, 0.359, 0.4011], ["P", 0.3887, 0.1184, 0.3899], ["P", 0.103, 0.8676, 0.3967], ["P", 0.3683, 0.6316, 0.394], ["P", 0.6029, 0.3702, 0.3933], ["P", 0.874, 0.137, 0.398], ["P", 0.6152, 0.8505, 0.3949], ["P", 0.8934, 0.6116, 0.4013], ["Ga", 0.9944, 0.2446, 0.3526], ["In", 0.2409, 0.9916, 0.3518], ["Ga", 0.9905, 0.7439, 0.3531], ["In", 0.2387, 0.4935, 0.3535], ["Ga", 0.4986, 0.2469, 0.3488], ["In", 0.7497, 0.9978, 0.3543], ["Ga", 0.4934, 0.7425, 0.3499], ["In", 0.7505, 0.4986, 0.3534], ["P", 0.1144, 0.125, 0.3078], ["P", 0.3856, 0.375, 0.3078], ["P", 0.1144, 0.625, 0.3078], ["P", 0.3856, 0.875, 0.3078], ["P", 0.6144, 0.125, 0.3078], ["P", 0.8856, 0.375, 0.3078], ["P", 0.6144, 0.625, 0.3078], ["P", 0.8856, 0.875, 0.3078], ["Ga", 0.0, 0.0, 0.2638], ["In", 0.25, 0.25, 0.2638], ["Ga", 0.0, 0.5, 0.2638], ["In", 0.25, 0.75, 0.2638], ["Ga", 0.5, 0.0, 0.2638], ["In", 0.75, 0.25, 0.2638], ["Ga", 0.5, 0.5, 0.2638], ["In", 0.75, 0.75, 0.2638], ["P", 0.1144, 0.375, 0.2198], ["P", 0.3856, 0.125, 0.2198], ["P", 0.1144, 0.875, 0.2198], ["P", 0.3856, 0.625, 0.2198], ["P", 0.6144, 0.375, 0.2198], ["P", 0.8856, 0.125, 0.2198], ["P", 0.6144, 0.875, 0.2198], ["P", 0.8856, 0.625, 0.2198], ["Ga", 0.0, 0.25, 0.1759], ["In", 0.25, 0.0, 0.1759], ["Ga", 0.0, 0.75, 0.1759], ["In", 0.25, 0.5, 0.1759], ["Ga", 0.5, 0.25, 0.1759], ["In", 0.75, 0.0, 0.1759], ["Ga", 0.5, 0.75, 0.1759], ["In", 0.75, 0.5, 0.1759], ["P", 0.1144, 0.125, 0.1319], ["P", 0.3856, 0.375, 0.1319], ["P", 0.1144, 0.625, 0.1319], ["P", 0.3856, 0.875, 0.1319], ["P", 0.6144, 0.125, 0.1319], ["P", 0.8856, 0.375, 0.1319], ["P", 0.6144, 0.625, 0.1319], ["P", 0.8856, 0.875, 0.1319], ["Ga", 0.0013, 0.9992, 0.0867], ["In", 0.2473, 0.2515, 0.0863], ["Ga", 0.002, 0.5019, 0.0879], ["In", 0.2464, 0.7537, 0.0873], ["Ga", 0.4965, 0.0032, 0.0885], ["In", 0.7529, 0.2484, 0.0876], ["Ga", 0.4936, 0.5087, 0.089], ["In", 0.7505, 0.7527, 0.0849], ["P", 0.1139, 0.3789, 0.0416], ["P", 0.3899, 0.1338, 0.0407], ["P", 0.1284, 0.8883, 0.0387], ["P", 0.3683, 0.618, 0.0442], ["P", 0.6263, 0.3973, 0.0504], ["P", 0.8819, 0.1147, 0.0431], ["P", 0.6065, 0.8853, 0.0437], ["P", 0.9037, 0.6313, 0.0422], ["Ga", 0.9807, 0.2604, 0.0038], ["In", 0.2785, 0.9978, 0.9913], ["Ga", 0.0431, 0.739, 0.9971], ["In", 0.2515, 0.4843, 0.9897], ["Ga", 0.5134, 0.2773, 0.0074], ["In", 0.7205, 0.0263, 0.9941], ["Ga", 0.4819, 0.7553, 0.0057], ["In", 0.7681, 0.5011, 0.9996], ["O", 0.0666, 0.4518, 0.5043], ["O", 0.3668, 0.1332, 0.4859], ["O", 0.7669, 0.7857, 0.8776], ["O", 0.3594, 0.9947, 0.7076], ["O", 0.3589, 0.717, 0.6983], ["O", 0.6553, 0.4163, 0.9493], ["O", 0.8461, 0.3365, 0.9834], ["O", 0.5032, 0.9438, 0.8987], ["Ta", 0.2661, 0.8085, 0.6625], ["O", 0.9317, 0.5167, 0.8055], ["O", 0.9944, 0.959, 0.744], ["Ta", 0.1545, 0.5483, 0.6628], ["O", 0.9207, 0.9941, 0.6242], ["O", 0.3529, 0.5545, 0.9274], ["O", 0.637, 0.2348, 0.8933], ["Ta", 0.5609, 0.2806, 0.8458], ["O", 0.036, 0.5177, 0.6246], ["Ta", 0.491, 0.9797, 0.6706], ["O", 0.9367, 0.0951, 0.5552], ["O", 0.1204, 0.4063, 0.6989], ["O", 0.2759, 0.0306, 0.9252], ["O", 0.0941, 0.1507, 0.8753], ["O", 0.7185, 0.7037, 0.5043], ["O", 0.5738, 0.3271, 0.6081], ["O", 0.4373, 0.1649, 0.8537], ["Ta", 0.2829, 0.0333, 0.761], ["O", 0.1905, 0.8064, 0.9176], ["O", 0.4536, 0.1665, 0.5633], ["O", 0.7193, 0.3389, 0.8249], ["Ta", 0.4514, 0.3953, 0.6419], ["O", 0.3259, 0.959, 0.8538], ["Ta", 0.0808, 0.7956, 0.7415], ["O", 0.4712, 0.7627, 0.5193], ["O", 0.5854, 0.0606, 0.7123], ["O", 0.1493, 0.46, 0.9291], ["O", 0.494, 0.3346, 0.6917], ["O", 0.2536, 0.0388, 0.551], ["O", 0.3474, 0.4027, 0.463], ["O", 0.066, 0.6339, 0.8746], ["O", 0.4524, 0.4071, 0.811], ["O", 0.8105, 0.1327, 0.7449], ["O", 0.9686, 0.1648, 0.6722], ["O", 0.5246, 0.5572, 0.6485], ["O", 0.8537, 0.3354, 0.8981], ["O", 0.5817, 0.2849, 0.4882], ["O", 0.5122, 0.6274, 0.8166], ["O", 0.57, 0.5777, 0.4641], ["O", 0.8384, 0.4215, 0.4659], ["O", 0.6554, 0.0918, 0.5486], ["Ta", 0.4236, 0.5524, 0.8561], ["Ta", 0.1015, 0.3149, 0.9046], ["O", 0.2057, 0.8944, 0.7692], ["O", 0.4388, 0.0141, 0.7842], ["Ta", 0.7919, 0.9006, 0.633], ["O", 0.9124, 0.5992, 0.5543], ["O", 0.0595, 0.2425, 0.9543], ["Ta", 0.9763, 0.1153, 0.7273], ["O", 0.5719, 0.2496, 0.77], ["O", 0.4912, 0.1245, 0.6407], ["Ta", 0.2679, 0.4783, 0.5134], ["Ta", 0.751, 0.2571, 0.9385], ["O", 0.9612, 0.3286, 0.5816], ["O", 0.7097, 0.868, 0.9607], ["Ta", 0.8118, 0.7707, 0.9342], ["O", 0.999, 0.2568, 0.7598], ["Ta", 0.8443, 0.426, 0.8475], ["Ta", 0.6151, 0.1615, 0.6023], ["O", 0.1874, 0.5018, 0.5666], ["O", 0.2453, 0.2988, 0.5319], ["O", 0.6762, 0.667, 0.7153], ["O", 0.3351, 0.2972, 0.6165], ["Ta", 0.9554, 0.1668, 0.6096], ["Ta", 0.6607, 0.0887, 0.762], ["O", 0.1091, 0.6897, 0.7884], ["Ta", 0.2749, 0.197, 0.5742], ["O", 0.7387, 0.7048, 0.7938], ["O", 0.1555, 0.6452, 0.97], ["Ta", 0.822, 0.0318, 0.5214], ["O", 0.5547, 0.6294, 0.9778], ["O", 0.2388, 0.1308, 0.8082], ["Ta", 0.7852, 0.7081, 0.56], ["Ta", 0.3483, 0.8717, 0.9083], ["O", 0.1647, 0.8516, 0.4972], ["Ta", 0.5032, 0.9893, 0.8413], ["O", 0.3665, 0.9071, 0.6333], ["O", 0.4281, 0.3927, 0.9766], ["O", 0.7962, 0.1605, 0.49], ["O", 0.6434, 0.6302, 0.5721], ["O", 0.7905, 0.6195, 0.9503], ["O", 0.4198, 0.5194, 0.5345], ["Ta", 0.5457, 0.6298, 0.5215], ["O", 0.2042, 0.6917, 0.6297], ["O", 0.0294, 0.3996, 0.8582], ["Ta", 0.2522, 0.1232, 0.8684], ["O", 0.7934, 0.8795, 0.6899], ["O", 0.5551, 0.621, 0.8927], ["O", 0.6479, 0.9861, 0.6269], ["Ta", 0.0882, 0.5535, 0.8217], ["O", 0.2363, 0.6114, 0.485], ["O", 0.1389, 0.8755, 0.69], ["O", 0.161, 0.4354, 0.7853], ["O", 0.8094, 0.7391, 0.6189], ["O", 0.1351, 0.0834, 0.4634], ["O", 0.9604, 0.8075, 0.9544], ["Ta", 0.7639, 0.7858, 0.7416], ["Ta", 0.0227, 0.473, 0.5646], ["O", 0.1203, 0.6564, 0.7064], ["O", 0.5495, 0.8216, 0.6797], ["O", 0.16, 0.1365, 0.7308], ["O", 0.7768, 0.1892, 0.6143], ["O", 0.499, 0.4111, 0.8828], ["O", 0.5749, 0.8443, 0.8318], ["O", 0.6247, 0.1891, 0.9789], ["Ta", 0.4661, 0.3696, 0.7526], ["O", 0.3069, 0.4882, 0.6567], ["Ta", 0.2417, 0.9904, 0.4953], ["O", 0.9045, 0.9499, 0.4803], ["O", 0.354, 0.9114, 0.4574], ["O", 0.3894, 0.8483, 0.968], ["Ta", 0.6583, 0.6973, 0.8442], ["O", 0.3533, 0.7196, 0.8792], ["Ta", 0.5193, 0.5079, 0.9414], ["O", 0.2638, 0.2777, 0.8927], ["O", 0.8145, 0.1113, 0.9442], ["O", 0.4838, 0.5311, 0.7349], ["Ta", 0.5184, 0.6536, 0.6944], ["Ta", 0.5247, 0.1477, 0.5074], ["O", 0.7887, 0.8803, 0.5585], ["O", 0.922, 0.7442, 0.7417], ["O", 0.7029, 0.926, 0.7659], ["O", 0.2539, 0.5397, 0.8512], ["Ta", 0.2015, 0.6396, 0.9095], ["O", 0.5824, 0.0276, 0.4727], ["O", 0.7579, 0.5547, 0.8611], ["O", 0.1248, 0.1738, 0.6028], ["O", 0.6322, 0.0953, 0.8235], ["Ta", 0.1502, 0.3193, 0.7456], ["O", 0.3219, 0.2964, 0.7459]]}, "structure_after_r2scan": {"lattice_angstrom": [[11.355, 0.0, 0.0], [0.0, 11.355, 0.0], [0.0, 0.0, 32.282]], "sites_fractional": [["Ga", 0.0004, 0.0109, 0.4371], ["In", 0.2697, 0.2396, 0.4405], ["Ga", 0.9869, 0.4537, 0.4513], ["In", 0.246, 0.7565, 0.4451], ["Ga", 0.4903, 0.9745, 0.4309], ["In", 0.7455, 0.2831, 0.4474], ["Ga", 0.4703, 0.4846, 0.432], ["In", 0.7203, 0.6922, 0.44], ["P", 0.1122, 0.3587, 0.4014], ["P", 0.3911, 0.1205, 0.3903], ["P", 0.1043, 0.8673, 0.3968], ["P", 0.3713, 0.6321, 0.3945], ["P", 0.6051, 0.3692, 0.3939], ["P", 0.8759, 0.138, 0.3984], ["P", 0.6169, 0.8498, 0.3952], ["P", 0.8964, 0.6141, 0.4014], ["Ga", 0.9958, 0.2454, 0.3525], ["In", 0.2425, 0.993, 0.3523], ["Ga", 0.9923, 0.7452, 0.3525], ["In", 0.24, 0.494, 0.3538], ["Ga", 0.4999, 0.2481, 0.3486], ["In", 0.7504, 0.9983, 0.3545], ["Ga", 0.4946, 0.7432, 0.3498], ["In", 0.7514, 0.4994, 0.3537], ["P", 0.1144, 0.125, 0.3078], ["P", 0.3856, 0.375, 0.3078], ["P", 0.1144, 0.625, 0.3078], ["P", 0.3856, 0.875, 0.3078], ["P", 0.6144, 0.125, 0.3078], ["P", 0.8856, 0.375, 0.3078], ["P", 0.6144, 0.625, 0.3078], ["P", 0.8856, 0.875, 0.3078], ["Ga", 0.0, 0.0, 0.2638], ["In", 0.25, 0.25, 0.2638], ["Ga", 0.0, 0.5, 0.2638], ["In", 0.25, 0.75, 0.2638], ["Ga", 0.5, 0.0, 0.2638], ["In", 0.75, 0.25, 0.2638], ["Ga", 0.5, 0.5, 0.2638], ["In", 0.75, 0.75, 0.2638], ["P", 0.1144, 0.375, 0.2198], ["P", 0.3856, 0.125, 0.2198], ["P", 0.1144, 0.875, 0.2198], ["P", 0.3856, 0.625, 0.2198], ["P", 0.6144, 0.375, 0.2198], ["P", 0.8856, 0.125, 0.2198], ["P", 0.6144, 0.875, 0.2198], ["P", 0.8856, 0.625, 0.2198], ["Ga", 0.0, 0.25, 0.1759], ["In", 0.25, 0.0, 0.1759], ["Ga", 0.0, 0.75, 0.1759], ["In", 0.25, 0.5, 0.1759], ["Ga", 0.5, 0.25, 0.1759], ["In", 0.75, 0.0, 0.1759], ["Ga", 0.5, 0.75, 0.1759], ["In", 0.75, 0.5, 0.1759], ["P", 0.1144, 0.125, 0.1319], ["P", 0.3856, 0.375, 0.1319], ["P", 0.1144, 0.625, 0.1319], ["P", 0.3856, 0.875, 0.1319], ["P", 0.6144, 0.125, 0.1319], ["P", 0.8856, 0.375, 0.1319], ["P", 0.6144, 0.625, 0.1319], ["P", 0.8856, 0.875, 0.1319], ["Ga", 0.002, 0.9983, 0.0871], ["In", 0.2488, 0.2503, 0.0866], ["Ga", 0.003, 0.5015, 0.0881], ["In", 0.2473, 0.7529, 0.0875], ["Ga", 0.4973, 0.0025, 0.0885], ["In", 0.7539, 0.2475, 0.088], ["Ga", 0.4945, 0.5076, 0.0893], ["In", 0.7517, 0.752, 0.0851], ["P", 0.1161, 0.3789, 0.0421], ["P", 0.3917, 0.1339, 0.0403], ["P", 0.1296, 0.8883, 0.0387], ["P", 0.369, 0.6165, 0.0442], ["P", 0.6273, 0.3965, 0.0505], ["P", 0.8839, 0.1142, 0.0433], ["P", 0.6074, 0.8842, 0.0437], ["P", 0.9072, 0.6325, 0.0423], ["Ga", 0.9839, 0.26, 0.0044], ["In", 0.2785, 0.9978, 0.9918], ["Ga", 0.0489, 0.7376, 0.9968], ["In", 0.2536, 0.4824, 0.99], ["Ga", 0.5157, 0.2772, 0.007], ["In", 0.7232, 0.0264, 0.9952], ["Ga", 0.4818, 0.7549, 0.0063], ["In", 0.7702, 0.5018, 0.0008], ["O", 0.069, 0.4526, 0.5042], ["O", 0.3708, 0.1347, 0.4865], ["O", 0.7687, 0.7854, 0.8784], ["O", 0.3661, 0.9929, 0.7078], ["O", 0.3653, 0.7182, 0.6985], ["O", 0.6582, 0.4144, 0.9498], ["O", 0.8501, 0.3372, 0.9839], ["O", 0.5065, 0.9465, 0.8993], ["Ta", 0.2733, 0.8101, 0.6624], ["O", 0.9364, 0.5162, 0.805], ["O", 0.0015, 0.9594, 0.7445], ["Ta", 0.1609, 0.5511, 0.6611], ["O", 0.926, 0.9932, 0.6251], ["O", 0.3592, 0.5502, 0.9243], ["O", 0.6448, 0.2339, 0.8931], ["Ta", 0.5671, 0.2791, 0.8463], ["O", 0.0399, 0.5198, 0.6245], ["Ta", 0.4976, 0.98, 0.6704], ["O", 0.9444, 0.0936, 0.5556], ["O", 0.1322, 0.4076, 0.6977], ["O", 0.2779, 0.0312, 0.9248], ["O", 0.098, 0.1525, 0.8753], ["O", 0.7212, 0.7076, 0.5046], ["O", 0.5796, 0.3283, 0.6081], ["O", 0.4415, 0.1645, 0.8547], ["Ta", 0.2887, 0.0339, 0.7612], ["O", 0.1946, 0.8056, 0.9175], ["O", 0.4596, 0.1667, 0.564], ["O", 0.7246, 0.3379, 0.8249], ["Ta", 0.4575, 0.3962, 0.6416], ["O", 0.3308, 0.958, 0.854], ["Ta", 0.0877, 0.7968, 0.7412], ["O", 0.4694, 0.7647, 0.5177], ["O", 0.5917, 0.0577, 0.7129], ["O", 0.153, 0.4613, 0.9284], ["O", 0.4983, 0.3354, 0.6916], ["O", 0.2585, 0.0394, 0.5516], ["O", 0.3489, 0.4035, 0.4639], ["O", 0.0721, 0.6355, 0.8735], ["O", 0.458, 0.4055, 0.8112], ["O", 0.8162, 0.1324, 0.7455], ["O", 0.9734, 0.165, 0.6726], ["O", 0.5349, 0.5566, 0.6495], ["O", 0.8615, 0.3337, 0.8982], ["O", 0.5857, 0.2843, 0.4884], ["O", 0.5176, 0.626, 0.8171], ["O", 0.5733, 0.5775, 0.4648], ["O", 0.8406, 0.4235, 0.467], ["O", 0.6602, 0.0923, 0.5488], ["Ta", 0.4282, 0.549, 0.8563], ["Ta", 0.1039, 0.3144, 0.9047], ["O", 0.2141, 0.8935, 0.7693], ["O", 0.4445, 0.0155, 0.7846], ["Ta", 0.7965, 0.9006, 0.6335], ["O", 0.9124, 0.5979, 0.5548], ["O", 0.0652, 0.2442, 0.9549], ["Ta", 0.9816, 0.1162, 0.7275], ["O", 0.5789, 0.2497, 0.769], ["O", 0.4977, 0.1259, 0.6415], ["Ta", 0.2711, 0.4806, 0.5136], ["Ta", 0.7566, 0.257, 0.9393], ["O", 0.9665, 0.3275, 0.5825], ["O", 0.7176, 0.8679, 0.962], ["Ta", 0.8167, 0.7699, 0.9349], ["O", 0.0062, 0.2586, 0.7588], ["Ta", 0.8499, 0.4246, 0.8475], ["Ta", 0.6208, 0.1622, 0.6024], ["O", 0.189, 0.502, 0.5667], ["O", 0.2488, 0.2989, 0.5336], ["O", 0.6806, 0.6696, 0.7168], ["O", 0.341, 0.2948, 0.6179], ["Ta", 0.9619, 0.1659, 0.6095], ["Ta", 0.6665, 0.0883, 0.7625], ["O", 0.1153, 0.6887, 0.7877], ["Ta", 0.2809, 0.1961, 0.575], ["O", 0.7454, 0.7065, 0.7949], ["O", 0.1636, 0.6446, 0.9697], ["Ta", 0.827, 0.0324, 0.5218], ["O", 0.5546, 0.6296, 0.9778], ["O", 0.2432, 0.1282, 0.8089], ["Ta", 0.7872, 0.7099, 0.5603], ["Ta", 0.3509, 0.8713, 0.9084], ["O", 0.1671, 0.8535, 0.4978], ["Ta", 0.5076, 0.9893, 0.8421], ["O", 0.3723, 0.9099, 0.633], ["O", 0.4294, 0.393, 0.9763], ["O", 0.8035, 0.1635, 0.4917], ["O", 0.6424, 0.6386, 0.5723], ["O", 0.7909, 0.6197, 0.9511], ["O", 0.4219, 0.522, 0.5357], ["Ta", 0.5461, 0.6338, 0.5215], ["O", 0.2109, 0.6957, 0.6289], ["O", 0.0343, 0.401, 0.8578], ["Ta", 0.257, 0.1235, 0.8694], ["O", 0.7975, 0.8798, 0.6906], ["O", 0.5613, 0.6191, 0.8926], ["O", 0.6528, 0.9871, 0.6274], ["Ta", 0.0924, 0.5531, 0.8209], ["O", 0.2404, 0.6143, 0.4858], ["O", 0.1455, 0.8764, 0.69], ["O", 0.166, 0.4351, 0.7845], ["O", 0.8131, 0.74, 0.6192], ["O", 0.1379, 0.0847, 0.4636], ["O", 0.9669, 0.8045, 0.9537], ["Ta", 0.771, 0.7866, 0.7428], ["Ta", 0.0248, 0.4727, 0.5639], ["O", 0.1277, 0.6582, 0.7053], ["O", 0.5564, 0.8207, 0.6776], ["O", 0.1666, 0.136, 0.7307], ["O", 0.7823, 0.189, 0.6144], ["O", 0.5058, 0.409, 0.8827], ["O", 0.5779, 0.8435, 0.8324], ["O", 0.6286, 0.1895, 0.9787], ["Ta", 0.4726, 0.3697, 0.7526], ["O", 0.3144, 0.493, 0.6542], ["Ta", 0.2444, 0.9914, 0.4956], ["O", 0.9081, 0.9508, 0.4807], ["O", 0.356, 0.9141, 0.4573], ["O", 0.3906, 0.8501, 0.9683], ["Ta", 0.6625, 0.6966, 0.8451], ["O", 0.3583, 0.7199, 0.8795], ["Ta", 0.5238, 0.5071, 0.9418], ["O", 0.2672, 0.2784, 0.8933], ["O", 0.8194, 0.1116, 0.9449], ["O", 0.489, 0.5313, 0.7353], ["Ta", 0.525, 0.654, 0.6946], ["Ta", 0.5287, 0.1475, 0.5074], ["O", 0.7922, 0.8831, 0.5595], ["O", 0.9292, 0.7442, 0.7417], ["O", 0.7092, 0.9264, 0.7673], ["O", 0.2589, 0.5394, 0.8503], ["Ta", 0.2068, 0.6381, 0.9089], ["O", 0.5876, 0.027, 0.4731], ["O", 0.7642, 0.5536, 0.8612], ["O", 0.1302, 0.1716, 0.6041], ["O", 0.6366, 0.0962, 0.8238], ["Ta", 0.1577, 0.32, 0.7444], ["O", 0.329, 0.294, 0.7467]]}, "definitions": "The barrier for holes is the channel's valence edge less the insulator's, and that for electrons is the insulator's conduction edge less the channel's. By our own rule, the glass's valence edge passes over one filled level for every 20 anions, which in oxides usually puts it 0.2 to 0.7 eV under the highest, and with nitrogen can put it further. Its conduction edge passes over up to as many empty levels that are spread over fewer than ten atoms.", "run_times": ["r²SCAN and HSE06 on the channel's crystal in our DFT code (8 atoms): 85 s on 16 vCPUs (Intel Xeon).", "melt, quench and vibrations of the glass with PET-MAD, 6 runs (98 atoms): 900 to 1,981 s each on 4 vCPUs (AMD EPYC, Intel Xeon).", "r²SCAN relaxation of the glass in our DFT code, 6 runs (98 atoms): 135 to 507 s each on 16 vCPUs (AMD EPYC, Intel Xeon).", "levels of the glass in our DFT code, once with HSE06 and twice with dielectric-dependent PBE0, 6 runs (98 atoms): 205 to 414 s each on 16 vCPUs (AMD EPYC).", "melt and quench of the insulator on the channel with PET-MAD, 10 runs (226 atoms): 549 to 1,226 s each on 16 vCPUs (AMD EPYC, Intel Xeon).", "r²SCAN relaxation of the stack in our DFT code, 10 runs (226 atoms): 208 to 638 s each on 16 vCPUs (AMD EPYC, Intel Xeon)."]}